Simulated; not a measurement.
{"formula": "NbPd9In2", "space_group": "P4/mmm", "property": "Bader charges", "method": {"name": "r²SCAN, with Bader's analysis of the density", "program": "our DFT code", "known_error": "In our tests on over 100 crystals, our DFT code's and VASP's mean charges of an element differed by 0.01 e in the median, and by about 0.3 e at most, in perchlorates, where our DFT code's match a calculation with all the electrons."}, "notes": ["Sites are numbered by element in the order of the structure's list, and are given only where an element's atoms differ by 0.05 e or more.", "A Bader charge is not an oxidation state: in a salt it's usually smaller, and in an alloy it also counts how the atoms share the space.", "Our own script averages the atoms' charges, and gives any maximum of the density on a bond between two like atoms of a non-metal or metalloid to those atoms.", "Electrons between the atoms, as in an electride, count as an atom's unless the density has a maximum there."], "structure": {"cell": {"a": 3.968, "c": 11.992}, "sites": [["Nb", "1a", 0, 0, 0], ["Pd", "1c", 0.5, 0.5, 0], ["Pd", "2e", 0, 0.5, 0.5], ["Pd", "2h", 0.5, 0.5, 0.3292], ["Pd", "4i", 0, 0.5, 0.1582], ["In", "2g", 0, 0, 0.335]], "relaxed_in": "r²SCAN", "starting_structure": "a calculated one from the Alexandria database"}, "values": {"mean_charges_e": {"Nb": 1.55, "Pd": -0.35, "In": 0.82}, "charges_of_unlike_sites_e": {"Pd1": -0.43, "Pd2": -0.3, "Pd3": -0.32, "Pd4": -0.38}, "mean_basin_volumes_Å3": {"Nb": 12.6, "Pd": 16.3, "In": 14.8}}, "ground_state": {"method": "r²SCAN", "program": "our DFT code", "energy_above_hull_meV_per_atom": 0, "magnetic_order": "none"}, "run_times": {"this_property": ["Our DFT code, r²SCAN single point with Bader charges (12 atoms, 486 k-points): 45 s on 4 vCPUs (AMD EPYC)."]}}